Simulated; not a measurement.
{"material": "amorphous Al₀.₈Ca₀.₂O₁.₀₂N₀.₂₅ on monolayer MoS₂", "family": "amorphous insulators on monolayer channels", "design": {"channel": "MoS2", "host": "Al", "guest": "Ca", "share": 0.2, "nitrogen": 0.2}, "what": "one periodic stack of amorphous Al₀.₈Ca₀.₂O₁.₀₂N₀.₂₅ and monolayer MoS₂, with two interfaces", "formula": "Al48Ca12Mo12H8N16O64S24", "method": "A stack is periodic, with one perfect trigonal prismatic sheet of 12 formula units between the two faces of a film of the insulator. The film was melted and quenched alone by the learned potential PET-MAD, with every mass set to 25 u, and four hydrogens on each face, which extra anions balance (two H₂O in an oxide). Restraints kept it within 21 Å, the anions apart, and each hydrogen on an anion near its face. That potential, with D3's dispersion, laid the sheet on the film and set the stack's height. Then r²SCAN+rVV10 relaxed its atoms for up to about eight steps at Γ, and r²SCAN at one other k-point lined up the sheet and the film's middle by the potentials at their atoms. The insulator's edges are medians over 6 cells of the glass alone, which PET-MAD quenched and r²SCAN relaxed. They are from PBE0 with 1/ε∞ of exact exchange, in one snapshot of PET-MAD's zero-point and 300 K vibrations. The sheet is cut from the 2H crystal, as r²SCAN+rVV10 relaxes that. Its edges are the free sheet's in HSE06, each moved as spin–orbit coupling moves r²SCAN's. The code is our DFT code, but for the crystal, the spin–orbit shifts and the glass's ε∞, which are VASP's.", "check_against_measurements": {"summary": "This method failed its check, against 20 barriers for holes by photoemission on MoS₂ and WS₂ of one or more layers. A change of insulator was 1.31 eV off (root mean square), where 0.5 was allowed and predicting no change gives 1.28. The values were 1.0 eV off, and the worst, one each of TiO₂ and ZnO, 2.5 eV. Three changes of channel on silica were 0.95 eV off, against 0.57. Six conduction edges by internal photoemission were from 0.4 eV too low to 1.4 eV too high. These figures are from before hydrogen was tethered to the anions in the melt. The channel's gap, which the barrier for electrons subtracts, is unchecked, as are the density, the permittivity and the bonds.", "properties": {}}, "caveats": ["The barriers rest on the dipoles of the film's faces, which the potential and the assumed amount of hydrogen set, and the standard errors leave that out. The potential feels no long-range field, and nothing keeps a film unpolarised. So a stack's barriers are for the film's middle, between faces whose own can differ by 2 eV. An insulator that is grown on a sheet may meet it quite differently, and its screening of the sheet's gap isn't included.", "A stack has a gap if r²SCAN gives it over 0.3 eV at its one k-point. The others are averaged in, and the mean is unsound if they are the majority.", "By our own rule, a cell is partly crystallised if its cations' strongest Bragg peak is over half a perfect crystal's. Glassy ones have 0.15 to 0.4 of it, and some lie between.", "The hybrid's gaps of these glasses can miss those of real films by about 2 eV either way. Silica's is 9.9 eV against a measured 8.9 (Afanas'ev and Stesmans, 2000).", "The quick quench leaves defects in some films, such as molecules of water, or silicon with under four anions."], "against_photoemission": "This very pair wasn't compared. In the check's Al₂O₃ on monolayer MoS₂, the insulator's conduction edge over the channel's valence edge is 0.31 eV above one group's measured value, and the barrier for holes is 0.61 eV below one group's measured value. In the check's Al₂O₃ on multilayer MoS₂, the barrier for holes is within 0.1 eV of the median of 2 series of measurements (whose values span 0.0 eV). Nitrogen moves the valence edge, and this design may miss by another amount.", "this_stack": {"electron_barrier_ev": 2.489, "hole_barrier_ev": 1.072, "r2scan_gap_at_one_k_point_ev": 1.163}, "mean_of_all_stacks": {"electron_barrier_ev": 2.554, "hole_barrier_ev": 1.006, "percent_with_a_gap": 87.5}, "partly_crystallised": false, "strongest_bragg_peak_of_the_cations": 0.192, "closest_pair_across_without_hydrogen": {"atoms": "S–N", "angstrom": 2.99}, "hydrogens_on_no_anion": 0, "oxygens_with_two_or_more_hydrogens": 1, "quench_ps": 15.0, "structure_from_learned_potential": {"lattice_angstrom": [[11.0, 0.0, 0.0], [-5.5, 9.526, 0.0], [0.0, 0.0, 25.557]], "sites_fractional": [["Mo", 0.1601, 0.6646, 0.0571], ["S", 0.8274, 0.3313, 0.9959], ["S", 0.8291, 0.3322, 0.1167], ["Mo", 0.3276, 0.9979, 0.0561], ["S", 0.9933, 0.664, 0.9962], ["S", 0.9925, 0.6656, 0.1178], ["Mo", 0.1616, 0.1655, 0.056], ["S", 0.8277, 0.8318, 0.995], ["S", 0.8266, 0.8303, 0.1164], ["Mo", 0.3274, 0.4982, 0.0562], ["S", 0.9939, 0.167, 0.9965], ["S", 0.9953, 0.1653, 0.1169], ["Mo", 0.494, 0.8308, 0.0566], ["S", 0.1607, 0.4993, 0.9957], ["S", 0.1619, 0.4987, 0.1175], ["Mo", 0.4942, 0.3318, 0.0558], ["S", 0.1609, 0.9973, 0.9951], ["S", 0.1607, 0.9983, 0.1166], ["Mo", 0.6603, 0.6642, 0.0552], ["S", 0.3276, 0.3323, 0.9951], ["S", 0.328, 0.332, 0.1168], ["Mo", 0.8273, 0.9979, 0.0564], ["S", 0.4932, 0.6649, 0.995], ["S", 0.4948, 0.6641, 0.1169], ["Mo", 0.6608, 0.1645, 0.0565], ["S", 0.3266, 0.8305, 0.9961], ["S", 0.3278, 0.8327, 0.1175], ["Mo", 0.8261, 0.4979, 0.0566], ["S", 0.4944, 0.1641, 0.9953], ["S", 0.4929, 0.1648, 0.1167], ["Mo", 0.9932, 0.831, 0.0561], ["S", 0.661, 0.4976, 0.9948], ["S", 0.6594, 0.4995, 0.1163], ["Mo", 0.9953, 0.3332, 0.0566], ["S", 0.6601, 0.9971, 0.996], ["S", 0.6613, 0.9982, 0.1176], ["Al", 0.4625, 0.7044, 0.6613], ["O", 0.1301, 0.689, 0.8851], ["N", 0.6787, 0.3618, 0.2219], ["Ca", 0.125, 0.7431, 0.7257], ["N", 0.8, 0.018, 0.507], ["O", 0.3389, 0.5048, 0.5206], ["Ca", 0.9902, 0.8448, 0.634], ["O", 0.759, 0.6332, 0.621], ["O", 0.8512, 0.9924, 0.3208], ["Al", 0.9564, 0.0135, 0.2609], ["N", 0.6654, 0.7799, 0.4372], ["O", 0.8503, 0.3149, 0.472], ["N", 0.6993, 0.1186, 0.6922], ["O", 0.1379, 0.968, 0.7005], ["Al", 0.4338, 0.4225, 0.5102], ["O", 0.8638, 0.2277, 0.7887], ["O", 0.1791, 0.3052, 0.6268], ["Al", 0.789, 0.1291, 0.4519], ["O", 0.3015, 0.7121, 0.8051], ["Al", 0.7753, 0.3678, 0.2816], ["Al", 0.6127, 0.8789, 0.4807], ["O", 0.3652, 0.5522, 0.2766], ["Al", 0.785, 0.3556, 0.527], ["Al", 0.3868, 0.7015, 0.3073], ["Al", 0.7872, 0.095, 0.569], ["N", 0.3448, 0.0507, 0.5038], ["Al", 0.7582, 0.6075, 0.556], ["Al", 0.8804, 0.593, 0.364], ["O", 0.8684, 0.5331, 0.5448], ["O", 0.9806, 0.5058, 0.374], ["O", 0.5304, 0.4954, 0.3948], ["Al", 0.7848, 0.2415, 0.8496], ["Al", 0.8675, 0.6934, 0.7933], ["Ca", 0.5496, 0.0567, 0.3475], ["O", 0.0048, 0.7591, 0.3318], ["Al", 0.6721, 0.2243, 0.6439], ["Ca", 0.0468, 0.4093, 0.6459], ["O", 0.3182, 0.9919, 0.3111], ["Al", 0.3582, 0.3833, 0.6289], ["O", 0.7635, 0.22, 0.3132], ["O", 0.3889, 0.9554, 0.7484], ["N", 0.605, 0.149, 0.8199], ["O", 0.2293, 0.1204, 0.3836], ["O", 0.615, 0.9282, 0.7874], ["O", 0.1056, 0.1839, 0.7622], ["Al", 0.7, 0.8417, 0.2885], ["O", 0.3507, 0.3077, 0.4595], ["O", 0.6902, 0.6678, 0.7798], ["Al", 0.0518, 0.6304, 0.5793], ["Al", 0.4515, 0.1967, 0.5532], ["O", 0.8726, 0.9549, 0.7102], ["O", 0.6184, 0.5282, 0.5089], ["Al", 0.4134, 0.3005, 0.3965], ["O", 0.4957, 0.1432, 0.6127], ["Al", 0.0421, 0.3083, 0.775], ["O", 0.3832, 0.201, 0.7744], ["Al", 0.1508, 0.4275, 0.5156], ["Al", 0.3012, 0.8035, 0.8651], ["O", 0.2346, 0.8604, 0.4054], ["Al", 0.0316, 0.9999, 0.744], ["Al", 0.2658, 0.3876, 0.3019], ["O", 0.7728, 0.0979, 0.8833], ["N", 0.7375, 0.491, 0.318], ["O", 0.1375, 0.4561, 0.4487], ["Ca", 0.3664, 0.0998, 0.6891], ["O", 0.117, 0.4463, 0.823], ["Al", 0.0408, 0.5514, 0.8408], ["O", 0.953, 0.4935, 0.2643], ["O", 0.8262, 0.8402, 0.2434], ["O", 0.9896, 0.8775, 0.7944], ["Ca", 0.1191, 0.2101, 0.4403], ["N", 0.0621, 0.9662, 0.4653], ["N", 0.3907, 0.3233, 0.3197], ["Al", 0.9075, 0.1888, 0.3257], ["Ca", 0.2859, 0.7012, 0.4438], ["Al", 0.4406, 0.8313, 0.7632], ["O", 0.7855, 0.2596, 0.5838], ["O", 0.3894, 0.6827, 0.7236], ["O", 0.9195, 0.1479, 0.2442], ["Al", 0.0725, 0.5068, 0.3114], ["O", 0.8366, 0.6538, 0.4193], ["Al", 0.0682, 0.1694, 0.587], ["Al", 0.6095, 0.9847, 0.8556], ["Ca", 0.8692, 0.6475, 0.2456], ["O", 0.8741, 0.418, 0.8714], ["O", 0.4497, 0.7757, 0.5166], ["Al", 0.1558, 0.9545, 0.5283], ["N", 0.9158, 0.1908, 0.3996], ["Al", 0.4151, 0.075, 0.8045], ["O", 0.4289, 0.5639, 0.6197], ["N", 0.0574, 0.0083, 0.5704], ["N", 0.0928, 0.3518, 0.3191], ["Ca", 0.9115, 0.8805, 0.3861], ["Al", 0.2725, 0.124, 0.3141], ["Al", 0.9266, 0.9488, 0.5142], ["O", 0.2163, 0.6891, 0.3118], ["O", 0.2922, 0.9572, 0.8491], ["Al", 0.6917, 0.111, 0.7612], ["O", 0.9047, 0.1143, 0.6203], ["Al", 0.749, 0.9951, 0.6627], ["O", 0.6374, 0.685, 0.3259], ["O", 0.1327, 0.4361, 0.7266], ["O", 0.1291, 0.0784, 0.2745], ["O", 0.8402, 0.6562, 0.864], ["O", 0.4682, 0.8595, 0.8878], ["O", 0.6427, 0.9705, 0.6026], ["Al", 0.7248, 0.6669, 0.4632], ["Al", 0.55, 0.667, 0.3881], ["O", 0.4117, 0.3263, 0.5708], ["O", 0.4071, 0.6876, 0.3762], ["N", 0.5947, 0.0229, 0.4471], ["O", 0.3631, 0.4498, 0.7796], ["N", 0.5454, 0.8658, 0.2864], ["O", 0.3666, 0.7524, 0.6217], ["Al", 0.2902, 0.2855, 0.7516], ["O", 0.0658, 0.2484, 0.5265], ["Ca", 0.0648, 0.8739, 0.8779], ["O", 0.6398, 0.8021, 0.6788], ["Al", 0.7473, 0.7739, 0.7231], ["Al", 0.2733, 0.5457, 0.7728], ["Al", 0.5767, 0.491, 0.3264], ["O", 0.6032, 0.2654, 0.5129], ["Al", 0.3476, 0.6337, 0.5677], ["N", 0.1484, 0.5442, 0.5626], ["Al", 0.5154, 0.1282, 0.4629], ["Al", 0.2266, 0.0036, 0.4334], ["O", 0.8253, 0.7636, 0.5209], ["O", 0.9752, 0.6111, 0.7895], ["O", 0.8525, 0.6871, 0.7142], ["N", 0.0077, 0.612, 0.6491], ["O", 0.3851, 0.3237, 0.6897], ["O", 0.6981, 0.3805, 0.6764], ["O", 0.4955, 0.1973, 0.404], ["Al", 0.9752, 0.3757, 0.4167], ["O", 0.9946, 0.0471, 0.887], ["Al", 0.1902, 0.8276, 0.3371], ["Ca", 0.5759, 0.4398, 0.7513], ["O", 0.1373, 0.8076, 0.5614], ["Ca", 0.4311, 0.9268, 0.5716], ["Al", 0.8279, 0.5573, 0.6648], ["H", 0.5773, 0.3378, 0.2257], ["H", 0.6822, 0.3096, 0.19], ["H", 0.5361, 0.9102, 0.2527], ["H", 0.9787, 0.2276, 0.2231], ["H", 0.7617, 0.6608, 0.8785], ["H", 0.827, 0.4715, 0.8793], ["H", 0.9081, 0.0522, 0.8811], ["H", 0.0327, 0.1063, 0.9176]]}, "structure_after_r2scan": {"lattice_angstrom": [[11.0, 0.0, 0.0], [-5.5, 9.526, 0.0], [0.0, 0.0, 25.557]], "sites_fractional": [["Mo", 0.1314, 0.6772, 0.0603], ["S", 0.7966, 0.3436, 0.9988], ["S", 0.8004, 0.3453, 0.1209], ["Mo", 0.2979, 0.0098, 0.06], ["S", 0.9643, 0.6765, 0.9992], ["S", 0.9636, 0.6778, 0.1216], ["Mo", 0.1313, 0.1771, 0.059], ["S", 0.7969, 0.8436, 0.9981], ["S", 0.7966, 0.8445, 0.1201], ["Mo", 0.2978, 0.5108, 0.0598], ["S", 0.9644, 0.1785, 0.9984], ["S", 0.9653, 0.1779, 0.1197], ["Mo", 0.4646, 0.844, 0.0602], ["S", 0.1321, 0.5123, 0.9984], ["S", 0.1314, 0.5101, 0.1212], ["Mo", 0.4643, 0.3436, 0.06], ["S", 0.132, 0.0086, 0.9985], ["S", 0.1303, 0.0107, 0.1207], ["Mo", 0.6306, 0.6769, 0.0595], ["S", 0.2987, 0.3447, 0.9985], ["S", 0.2967, 0.3431, 0.1208], ["Mo", 0.7974, 0.0109, 0.0592], ["S", 0.4641, 0.6778, 0.9986], ["S", 0.4646, 0.6767, 0.1212], ["Mo", 0.6316, 0.1775, 0.0605], ["S", 0.2979, 0.8432, 0.9992], ["S", 0.2981, 0.8439, 0.1216], ["Mo", 0.7969, 0.5099, 0.0603], ["S", 0.465, 0.1768, 0.999], ["S", 0.4635, 0.1767, 0.1211], ["Mo", 0.9634, 0.8438, 0.0597], ["S", 0.6309, 0.5098, 0.9987], ["S", 0.6306, 0.5106, 0.1213], ["Mo", 0.9653, 0.3453, 0.0592], ["S", 0.6297, 0.0105, 0.9991], ["S", 0.6321, 0.0106, 0.1215], ["Al", 0.4685, 0.701, 0.6609], ["O", 0.1347, 0.686, 0.8858], ["N", 0.653, 0.2968, 0.2238], ["Ca", 0.1314, 0.74, 0.7235], ["N", 0.8066, 0.0148, 0.506], ["O", 0.3469, 0.5023, 0.5197], ["Ca", 0.0004, 0.8466, 0.6328], ["O", 0.7679, 0.6335, 0.6205], ["O", 0.8598, 0.9906, 0.32], ["Al", 0.9654, 0.0144, 0.2606], ["N", 0.6744, 0.7774, 0.4355], ["O", 0.8584, 0.3148, 0.4708], ["N", 0.704, 0.1157, 0.6926], ["O", 0.1477, 0.9677, 0.7001], ["Al", 0.4419, 0.4204, 0.5089], ["O", 0.8697, 0.2217, 0.7898], ["O", 0.1862, 0.3032, 0.6261], ["Al", 0.7982, 0.1279, 0.451], ["O", 0.31, 0.7081, 0.8066], ["Al", 0.7804, 0.3614, 0.2783], ["Al", 0.6213, 0.8764, 0.4791], ["O", 0.3742, 0.5507, 0.2731], ["Al", 0.7937, 0.3549, 0.5262], ["Al", 0.3947, 0.6986, 0.3049], ["Al", 0.7936, 0.0928, 0.568], ["N", 0.353, 0.0492, 0.5018], ["Al", 0.7664, 0.6071, 0.5552], ["Al", 0.8859, 0.5878, 0.3616], ["O", 0.8763, 0.5322, 0.5445], ["O", 0.9862, 0.5008, 0.3709], ["O", 0.541, 0.4935, 0.3919], ["Al", 0.7906, 0.2371, 0.8501], ["Al", 0.8764, 0.6917, 0.7911], ["Ca", 0.5604, 0.0564, 0.3459], ["O", 0.0145, 0.7558, 0.3301], ["Al", 0.6801, 0.2225, 0.6433], ["Ca", 0.0586, 0.4115, 0.6448], ["O", 0.3266, 0.9884, 0.3095], ["Al", 0.365, 0.3789, 0.6277], ["O", 0.7762, 0.2218, 0.3139], ["O", 0.3951, 0.9512, 0.7495], ["N", 0.6108, 0.1442, 0.821], ["O", 0.24, 0.1184, 0.3821], ["O", 0.62, 0.9237, 0.789], ["O", 0.1128, 0.1821, 0.7618], ["Al", 0.7086, 0.8406, 0.2867], ["O", 0.3607, 0.308, 0.4574], ["O", 0.6979, 0.6623, 0.7767], ["Al", 0.0613, 0.6307, 0.5781], ["Al", 0.4594, 0.1938, 0.5521], ["O", 0.8807, 0.953, 0.7089], ["O", 0.6264, 0.5265, 0.508], ["Al", 0.423, 0.2993, 0.3944], ["O", 0.5035, 0.1416, 0.6119], ["Al", 0.0477, 0.3053, 0.7748], ["O", 0.391, 0.1991, 0.7742], ["Al", 0.1589, 0.4265, 0.5139], ["Al", 0.3057, 0.8006, 0.8656], ["O", 0.2435, 0.8572, 0.4041], ["Al", 0.0393, 0.9987, 0.7429], ["Al", 0.2758, 0.387, 0.2995], ["O", 0.7767, 0.0943, 0.8854], ["N", 0.7477, 0.4931, 0.3118], ["O", 0.1463, 0.456, 0.4469], ["Ca", 0.3767, 0.0962, 0.6891], ["O", 0.1226, 0.4424, 0.8233], ["Al", 0.0479, 0.5492, 0.8407], ["O", 0.9582, 0.4887, 0.2601], ["O", 0.837, 0.8413, 0.2419], ["O", 0.996, 0.877, 0.7938], ["Ca", 0.1289, 0.209, 0.439], ["N", 0.0707, 0.9645, 0.4639], ["N", 0.3995, 0.3214, 0.3172], ["Al", 0.9175, 0.188, 0.326], ["Ca", 0.2954, 0.6983, 0.4426], ["Al", 0.4471, 0.827, 0.7638], ["O", 0.7926, 0.2582, 0.5832], ["O", 0.3941, 0.6802, 0.7232], ["O", 0.9272, 0.1465, 0.2425], ["Al", 0.0783, 0.5021, 0.3079], ["O", 0.8432, 0.649, 0.4169], ["Al", 0.0748, 0.1683, 0.5857], ["Al", 0.6132, 0.9817, 0.8571], ["Ca", 0.9004, 0.6662, 0.2491], ["O", 0.8801, 0.4154, 0.8709], ["O", 0.4593, 0.7739, 0.5155], ["Al", 0.1641, 0.9539, 0.5271], ["N", 0.9268, 0.1895, 0.3992], ["Al", 0.4211, 0.0724, 0.805], ["O", 0.4363, 0.5601, 0.6196], ["N", 0.0655, 0.0077, 0.5689], ["N", 0.1017, 0.349, 0.3155], ["Ca", 0.919, 0.8788, 0.386], ["Al", 0.2814, 0.1214, 0.3124], ["Al", 0.9346, 0.947, 0.5129], ["O", 0.2231, 0.6852, 0.3089], ["O", 0.2966, 0.9547, 0.8497], ["Al", 0.6973, 0.106, 0.7618], ["O", 0.9109, 0.1118, 0.6193], ["Al", 0.7544, 0.9935, 0.6618], ["O", 0.6457, 0.6836, 0.3236], ["O", 0.1375, 0.4345, 0.7269], ["O", 0.1379, 0.0744, 0.2724], ["O", 0.8454, 0.6567, 0.8622], ["O", 0.4714, 0.8592, 0.8904], ["O", 0.6489, 0.97, 0.602], ["Al", 0.7327, 0.6631, 0.4616], ["Al", 0.5589, 0.6648, 0.386], ["O", 0.4186, 0.3229, 0.5694], ["O", 0.4141, 0.6827, 0.3738], ["N", 0.6038, 0.0211, 0.4455], ["O", 0.369, 0.4468, 0.7786], ["N", 0.5537, 0.8642, 0.2846], ["O", 0.3736, 0.7488, 0.6208], ["Al", 0.2975, 0.2827, 0.7506], ["O", 0.074, 0.248, 0.5252], ["Ca", 0.0678, 0.8708, 0.8766], ["O", 0.646, 0.8001, 0.6782], ["Al", 0.7566, 0.7715, 0.7207], ["Al", 0.2793, 0.543, 0.7728], ["Al", 0.5852, 0.4899, 0.323], ["O", 0.6113, 0.2634, 0.512], ["Al", 0.3558, 0.6317, 0.5665], ["N", 0.1577, 0.5456, 0.5603], ["Al", 0.5258, 0.1281, 0.4611], ["Al", 0.2354, 0.0007, 0.4323], ["O", 0.8343, 0.7613, 0.5191], ["O", 0.9854, 0.611, 0.7892], ["O", 0.8682, 0.6897, 0.713], ["N", 0.0171, 0.6094, 0.6479], ["O", 0.3918, 0.3191, 0.6886], ["O", 0.7053, 0.3799, 0.6757], ["O", 0.5078, 0.1987, 0.4022], ["Al", 0.9831, 0.3744, 0.4155], ["O", 0.9977, 0.0465, 0.8899], ["Al", 0.2006, 0.8245, 0.336], ["Ca", 0.582, 0.4358, 0.7491], ["O", 0.1477, 0.8098, 0.5621], ["Ca", 0.4366, 0.9233, 0.5703], ["Al", 0.8376, 0.5562, 0.6636], ["H", 0.5628, 0.2994, 0.229], ["H", 0.6263, 0.2057, 0.2049], ["H", 0.5447, 0.9109, 0.2516], ["H", 0.995, 0.2342, 0.2271], ["H", 0.764, 0.661, 0.8734], ["H", 0.8322, 0.4674, 0.8795], ["H", 0.9098, 0.0513, 0.886], ["H", 0.0563, 0.1299, 0.9102]]}, "definitions": "The barrier for holes is the channel's valence edge less the insulator's, and that for electrons is the insulator's conduction edge less the channel's. By our own rule, the glass's valence edge passes over one filled level for every 20 anions, which in oxides usually puts it 0.2 to 0.7 eV under the highest, and with nitrogen can put it further. Its conduction edge passes over up to as many empty levels that are spread over fewer than ten atoms.", "run_times": ["r²SCAN and HSE06 on the channel in our DFT code, 2 runs (3 to 12 atoms): 8 to 30 s each on 16 vCPUs (AMD EPYC, Intel Xeon).", "melt, quench and vibrations of the glass with PET-MAD, 6 runs (125 atoms): 1,982 to 4,266 s each on 4 vCPUs (AMD EPYC).", "r²SCAN relaxation of the glass in our DFT code, 6 runs (125 atoms): 83 to 219 s each on 16 vCPUs (AMD EPYC, Intel Xeon).", "levels of the glass in our DFT code, once with HSE06 and twice with dielectric-dependent PBE0, 6 runs (125 atoms): 193 to 330 s each on 16 vCPUs (AMD EPYC, Intel Xeon).", "melt and quench of the film with PET-MAD, 16 runs (148 atoms): 2,238 to 3,817 s each on 4 vCPUs (AMD EPYC).", "relaxation of the sheet on the film with PET-MAD and D3, 16 runs (184 atoms): 375 to 925 s each on 4 vCPUs (AMD EPYC).", "r²SCAN+rVV10 relaxation of the stack in our DFT code, 16 runs (184 atoms): 57 to 142 s each on 16 vCPUs (AMD EPYC, Intel Xeon)."]}